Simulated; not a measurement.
{"formula": "MgRh2Bi", "space_group": "Fm-3m", "property": "magnetocrystalline anisotropy and orbital moments", "method": {"name": "r²SCAN with spin–orbit coupling, by second variation with a local stand-in for r²SCAN's exchange–correlation kernel in the spins' response", "program": "dft", "known_error": "We haven't tested its orbital moments against measurements."}, "notes": ["Orbital moments are means over a site's atoms, within atomic spheres, in second variation, and positive where parallel to the atom's spin.", "The finest k-mesh has 512 points, with 50 empty bands and a smearing of 0.1 eV.", "The remaining notes are on the crystal's structure and ground state.", "The magnetic orders were compared without spin–orbit coupling, which is strong on Rh, and can change which is lowest."], "caution": "The crystal's structure or ground state is in some doubt; see the notes after the results.", "structure": {"cell": {"a": 6.468}, "sites": [["Mg", "4a", 0, 0, 0], ["Rh", "8c", 0.25, 0.25, 0.25], ["Bi", "4b", 0.5, 0.5, 0.5]], "relaxed_in": "r²SCAN", "starting_structure": "a calculated one from the Alexandria database"}, "values": {"anisotropy_constant_MJ_per_m3": null, "spin_magnetisation_T": 0.16, "orbital_moments_μB": {"spins along a": {"Rh": 0.056}}}, "ground_state": {"method": "r²SCAN", "program": "dft", "energy_above_hull_meV_per_atom": 103, "magnetic_order": "ferromagnetic"}, "notes_on_the_results": {"notes": ["Spin–orbit coupling is added to the collinear state by second variation. In r²SCAN the spin moments within atomic spheres are Rh 0.46, Bi 0.03 μB.", "The crystal and its order are cubic, so to second order in the coupling no direction is favoured. The fourth-order constant that is left isn't calculated. In a metal it is usually some hundredths of a MJ/m³, but can be much more where an atom has a large orbital moment.", "The remaining notes are on the crystal's structure and ground state.", "DFT often gives a metal weak moments that the real one lacks, so this one's may not be real."]}, "run_times": {"this_property": ["r²SCAN single point with force-theorem magnetic anisotropy (4 atoms, 8×8×8 k-mesh, spin-polarised): 11 s on 4 vCPUs (Intel Xeon)."]}}